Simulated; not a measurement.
{"formula": "Na3SbO4", "space_group": "P2/c", "property": "Seebeck coefficient against doping and temperature", "of": {"carriers": "electrons"}, "method": {"name": "Boltzmann equation at a constant relaxation time, on HSE06's bands with spin–orbit coupling, as our own script fitted them to its levels and r²SCAN's", "program": "The DFT code and BoltzTraP2 26.3.1", "known_error": "In our only tests with gaps over 1 eV in r²SCAN, on three oxides and TiCoSb, whose gaps reach 2.2 eV, it fell short of all 14 measured coefficients, typically by a third."}, "notes": ["BoltzTraP2 interpolated the bands from 210 k-points that symmetry leaves distinct, and misses further points near the edges by about 1 meV.", "Each mass is that of one parabolic band with as many electrons and the same conductivity or Seebeck coefficient.", "The values without an axis are for grains of all orientations side by side. In so low a symmetry the axes are the conductivity's principal ones, which are found anew at each doping and temperature.", "While one sign of carrier conducts, the coefficient depends on how the relaxation time changes with energy, and not on its length. The second set of values has scattering in proportion to the density of states, which in doped crystals missed measurements by more, nearly always falling short, and sometimes had the wrong sign.", "The highest power factor is sought among the dopings of 10¹⁷ to 10²¹ per cm³ that give the coefficient the carriers' own sign, and leave the Fermi level within 0.5 eV of the gap.", "Doping only moves the Fermi level in the static crystal's bands, which is crude at 10²¹ per cm³. Phonon drag and polarons are left out, and whether the crystal can be so doped or so heated isn't calculated.", "The remaining notes are on the crystal's structure and ground state.", "The gap in r²SCAN is typically 20 to 30% too narrow, by our tests."], "caution": "Some of these results are doubtful; see the notes after them.", "structure": {"cell": {"a": 5.772, "b": 6.566, "c": 5.427, "beta": 109.46}, "sites": [["Na", "2e", 0, 0.1018, 0.25], ["Na", "2e", 0, 0.6249, 0.25], ["Na", "2f", 0.5, 0.8851, 0.25], ["Sb", "2f", 0.5, 0.3684, 0.25], ["O", "4g", 0.2723, 0.1667, 0.0409], ["O", "4g", 0.3036, 0.4032, 0.5009]], "relaxed_in": "r²SCAN", "starting_structure": "a measured one from the Crystallography Open Database"}, "values": {"net_doping_per_cm3": [1e+18, 1e+19, 1e+20, 1e+21], "seebeck_coefficient_microvolt_per_K": {"300 K": [-376, -188, -56, null], "600 K": [-466, -272, -106, null], "900 K": [-520, -324, -145, null]}, "seebeck_coefficient_with_scattering_by_density_of_states_microvolt_per_K": {"300 K": [-326, -146, -34, null], "600 K": [-416, -224, -70, null], "900 K": [-468, -273, -101, null]}, "seebeck_coefficient_by_axis_microvolt_per_K": {"best conducting": {"300 K": [-376, -189, -57, null], "600 K": [-467, -273, -106, null], "900 K": [-521, -325, -146, null]}, "second": {"300 K": [-375, -188, -56, null], "600 K": [-466, -272, -105, null], "900 K": [-520, -324, -144, null]}, "third": {"300 K": [-376, -188, -56, null], "600 K": [-466, -272, -105, null], "900 K": [-520, -323, -144, null]}}, "conductivity_over_relaxation_time_1e18_per_ohm_m_s": {"300 K": [0.069, 0.68, 6.4, null], "600 K": [0.067, 0.66, 6.3, null], "900 K": [0.064, 0.64, 6.1, null]}, "conductivity_over_relaxation_time_by_axis_1e18_per_ohm_m_s": {"best conducting": {"300 K": [0.077, 0.76, 7.2, null], "600 K": [0.075, 0.74, 7.1, null], "900 K": [0.072, 0.72, 6.9, null]}, "second": {"300 K": [0.069, 0.68, 6.4, null], "600 K": [0.066, 0.66, 6.2, null], "900 K": [0.064, 0.63, 6.0, null]}, "third": {"300 K": [0.062, 0.61, 5.7, null], "600 K": [0.059, 0.59, 5.6, null], "900 K": [0.057, 0.57, 5.4, null]}}, "fermi_level_above_the_conduction_band_bottom_eV": {"300 K": [-0.05, 0.02, 0.19, null], "600 K": [-0.15, -0.02, 0.17, null], "900 K": [-0.27, -0.09, 0.15, null]}, "conductivity_mass_in_electron_masses": {"300 K": [0.41, 0.41, 0.44, null], "600 K": [0.42, 0.43, 0.45, null], "900 K": [0.44, 0.44, 0.46, null]}, "seebeck_mass_in_electron_masses": {"300 K": [0.4, 0.4, 0.41, null], "600 K": [0.41, 0.41, 0.41, null], "900 K": [0.41, 0.41, 0.42, null]}, "highest_power_factor_over_relaxation_time_1e10_W_per_m_K2_s": {"300 K": 2.6, "600 K": 7.2, "900 K": 13}, "doping_at_that_power_factor_per_cm3": {"300 K": 2e+19, "600 K": 6e+19, "900 K": 1e+20}, "seebeck_coefficient_at_that_power_factor_microvolt_per_K": {"300 K": -129, "600 K": -136, "900 K": -138}, "gap_of_these_bands_eV": 4.16}, "ground_state": {"method": "r²SCAN", "program": "dft", "energy_above_hull_meV_per_atom": 0, "magnetic_order": "none"}, "notes_on_the_results": {"notes": ["The bands are r²SCAN's, corrected by a fit to HSE06's own levels at 39 k-points. Near the edges the fit misses a point that is left out of it by about 5 meV, on average.", "The bands have a gap of 4.16 eV, against a gap of 3.08 eV in r²SCAN with spin–orbit coupling.", "Within 0.3 eV of their bottom, the conduction bands have minima at Γ (one valley).", "A null Seebeck coefficient at one doping is where the Fermi level would lie over 0.5 eV beyond the gap, which wasn't calculated."]}, "run_times": {"this_property": ["r²SCAN+SOC single point with band energies, 6 runs (16 atoms, 48 k-points): from 11 s (bands at 8 k-points) to 20 s (bands at 63 k-points) on 16 vCPUs, summing to 89 s.", "Gaussian-process model of a hybrid's correction to the bands, 3 runs: 2 to 3 s each on 4 vCPUs (AMD EPYC), summing to 7 s.", "HSE06+SOC single point with band energies, 2 runs (16 atoms, 20 k-points, light settings): 68 s (bands at 12 k-points) and 89 s (bands at 18 k-points) on 16 vCPUs (AMD EPYC).", "BoltzTraP2, band interpolation and Boltzmann transport (16 atoms, 14 bands, 210 irreducible k-points): 8 s on 4 vCPUs (AMD EPYC).", "BoltzTraP2, band interpolation and search for valleys (16 atoms, 14 bands, 210 irreducible k-points): 4 s on 4 vCPUs (AMD EPYC).", "Together these used 67 vCPU-minutes."]}}